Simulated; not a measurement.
{"guest": "W", "face": "γ-TiAl(110)", "about": "W in place of Ti, from the face inwards. That bears on whether it gathers at the face of a growing film of TiAl, or is buried in it. The face was cut from the crystal with a = 2.81, c = 4.06 Å, with Al outermost. Its indices are those of the usual four-atom cell, whose a is √2 times that one. In r²SCAN+rVV10 a thinner clean slab has a lower magnetic state, which isn't used.", "method": "Plane-wave PAW DFT in VASP 6.6.1, with its usual datasets at 450 eV. rev-vdW-DF2 made the structures, from the proposals of the learned potential PET-MAD. RPBE, BEEF-vdW and r²SCAN+rVV10 are single points on those, with all lengths scaled to each one's own lattice. The face is an ideal one, in a small cell with no other defect, and energies are electronic unless they say otherwise. The slab is Al30Ti24, 11.2 Å thick with its lowest 18 atoms held, in a cell of 0.68 nm² by 24.7 Å. Its k-mesh is 3×3 for structures and 4×4 shifted for energies, which are extrapolated from a Gaussian smearing of 0.2 eV, and have a dipole correction. The slab's runs have no spin, and each state was tested for a magnet from one start in rev-vdW-DF2. Against rev-vdW-DF2's, lengths are +1.2% in RPBE, +0.4% in BEEF-vdW, +0.0% in r²SCAN+rVV10. The guest is counted from solid W, and the atom that it replaces from solid Ti, which needn't be in equilibrium with this compound.", "search": "One Ti atom was replaced in each of 2 of its planes. At each site, PET-MAD relaxed 32 starts up to 1.5 Å off the site, and DFT the lowest one or two that stayed within 2.4 Å of it and left the other atoms on theirs. Any structure in which whole planes of the film had slid was set aside, even if lower, since these values are for the unfaulted film. The guest may be lower between the atoms, on top of the face, or where a neighbour has filled the site, none of which is sought here, and nor is any barrier.", "known_errors": ["Our check against measurements, mostly quoted ones, had only lone atoms in pure metals, with no halogen and only two on a lattice site. It added the interstitials' zero-point energies. For the deepest H's energy against the enthalpy of solution in the bulk, in 14 cases (H), rev-vdW-DF2 was off by a mean 0.11 eV (24% of their mean size), and by 21% in the changes between them, which met our mark. The first figure is 42% in RPBE, 52% in BEEF-vdW and 23% in r²SCAN+rVV10. For the face's state against the deepest, beside the enthalpy of segregation, in 15 cases (C, S, Si and H), rev-vdW-DF2 was off by a mean 0.29 eV (23% of their mean size), and by 56% in the changes between them, which missed our mark. The first figure is 25% in RPBE, 25% in BEEF-vdW and 30% in r²SCAN+rVV10. Those on a lattice site were off by 0.70 eV (50%) and 0.75 eV (79%), against measurements that we had marked beforehand as weak.", "In random samples, the differences between a case's states and tops moved by a mean 0.01 eV (1% of their mean size) and at most 0.10 eV, in 174 cases, with two more k-points each way in rev-vdW-DF2. Lone atoms' formation energies then moved by a mean 0.01 eV (1% of their mean size) and at most 0.14 eV, in 171 cases. The Bader charges' grid wasn't tested.", "Our DFT code, a second code with its own datasets, differed on the energies between states and tops by a mean 0.02 eV (1% of their mean size) and at most 0.14 eV, in 122 cases, and in r²SCAN+rVV10 by a mean 0.02 eV (1% of their mean size) and at most 0.15 eV, in 122 cases. It didn't repeat the formation energies.", "On lattice sites, a larger slab moved those differences in rev-vdW-DF2 by a mean 0.11 eV (13% of their mean size) and at most 0.53 eV, in 18 cases, and the formation energies by a mean 0.09 eV (5% of their mean size) and at most 0.59 eV, in 20 cases.", "Between the atoms, a larger slab moved those differences in rev-vdW-DF2 by a mean 0.08 eV (4% of their mean size) and at most 0.37 eV, in 9 cases, and the formation energies by a mean 0.05 eV (4% of their mean size) and at most 0.20 eV, in 9 cases.", "With three times the starts, on the same potential, 1 of 119 states and 1 of 15 tops were new or over 0.05 eV lower."], "sites": [{"site_under_the_outermost_atoms_Å": 1.3, "the_guest_lies": "in the site", "formation_energy_eV": {"rev-vdW-DF2": 0.73, "RPBE": 0.68, "BEEF-vdW": 0.7, "r²SCAN+rVV10": 0.75, "range": "0.07 eV, 10% of their mean size", "signs": "agree"}, "energy_over_that_at_4.2_Å_eV": {"rev-vdW-DF2": 0.06, "RPBE": 0.02, "BEEF-vdW": 0.04, "r²SCAN+rVV10": 0.07, "range": "0.05 eV, of values near zero", "signs": "too near zero to tell"}, "in_rev-vdW-DF2": {"move_off_the_site_Å": 0.09, "height_over_the_clean_face's_outermost_atoms_Å": -1.41, "nearest_neighbours_Å": {"Ti": [2.72, 2.78, 2.78], "Al": [2.76, 2.76, 2.77, 2.77, 2.8, 2.8, 2.81, 2.81]}, "bader_charge_e": -2.1, "largest_move_of_a_film_atom_Å": 0.08, "it_and_its_neighbours_Å": "W 0.00 0.00 -1.41; Ti 0.00 0.00 -4.13; Al 2.31 -0.64 -0.04; Al -2.31 0.64 -0.04; Al 1.43 1.94 -0.04; Al -1.43 -1.94 -0.04; Ti -0.91 2.63 -1.37; Ti 0.91 -2.63 -1.37; Al 2.38 -0.65 -2.74; Al -2.38 0.65 -2.74; Al 1.48 1.98 -2.74; Al -1.48 -1.98 -2.74"}}, {"site_under_the_outermost_atoms_Å": 4.2, "the_guest_lies": "in the site", "formation_energy_eV": {"rev-vdW-DF2": 0.67, "RPBE": 0.66, "BEEF-vdW": 0.66, "r²SCAN+rVV10": 0.69, "range": "0.03 eV, 4% of their mean size", "signs": "agree"}, "in_rev-vdW-DF2": {"move_off_the_site_Å": 0.01, "height_over_the_clean_face's_outermost_atoms_Å": -4.17, "nearest_neighbours_Å": {"Ti": [2.73, 2.77, 2.77, 2.78], "Al": [2.82, 2.82, 2.82, 2.82, 2.82, 2.82, 2.82, 2.83]}, "bader_charge_e": -1.85, "largest_move_of_a_film_atom_Å": 0.07, "it_and_its_neighbours_Å": "W 0.00 0.00 -4.17; Ti 0.00 0.00 -6.90; Ti 0.91 -2.61 -4.18; Ti -0.91 2.61 -4.18; Ti 0.00 0.00 -1.39; Al -2.37 0.64 -5.54; Al 2.37 -0.65 -5.54; Al 2.37 -0.65 -2.78; Al 1.47 1.98 -5.54; Al -1.47 -1.98 -5.54; Al -2.37 0.65 -2.78; Al -1.47 -1.98 -2.78; Al 1.47 1.98 -2.78"}}], "run_times": ["rev-vdW-DF2 single points on a crystal at several volumes in VASP, 3 runs (1 to 2 atoms): 267 to 539 s each on 16 vCPUs (AMD EPYC, Intel Xeon).", "RPBE single points on a crystal at several volumes in VASP, 3 runs (1 to 2 atoms): 21 to 63 s each on 16 vCPUs (AMD EPYC).", "BEEF-vdW single points on a crystal at several volumes in VASP, 3 runs (1 to 2 atoms): 228 to 542 s each on 16 vCPUs (AMD EPYC, Intel Xeon).", "r²SCAN+rVV10 single points on a crystal at several volumes in VASP, 3 runs (1 to 2 atoms): 94 to 160 s each on 16 vCPUs (AMD EPYC).", "a search with the learned potential PET-MAD, 3 runs (54 atoms): 34 to 45 s each on 16 vCPUs (AMD EPYC).", "rev-vdW-DF2 relaxation of a slab in VASP, with the learned potential PET-MAD choosing the steps, 4 runs (54 atoms): 562 to 802 s each on 16 vCPUs (AMD EPYC, Intel Xeon).", "rev-vdW-DF2 single point on a slab in VASP, with Bader's charges by critic2, 3 runs (54 atoms): 472 to 651 s each on 16 vCPUs (AMD EPYC).", "RPBE, BEEF-vdW and r²SCAN+rVV10 single points on a slab in VASP, 3 runs (54 atoms): 2,292 to 3,005 s each on 16 vCPUs (AMD EPYC, Intel Xeon).", "rev-vdW-DF2 test for spin in VASP, 3 runs (54 atoms): 1,442 to 2,120 s each on 16 vCPUs (AMD EPYC)."]}